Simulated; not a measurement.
{"layers_of": "CH3O", "formula": "CH3O", "series": "Only the coverage changes.", "face": "Ti₅Si₃(0001)", "about": "Part of a network of reactions for the thermal atomic layer deposition of Ti5Si3 on itself. The slab was cut from the crystal at rev-vdW-DF2's lattice (a = 7.444, c = 5.105 Å), and is 7.7 Å thick, with its lowest 53% of atoms held and Si and Ti outermost. In rev-vdW-DF2 it had the lowest surface energy of 13 endings of 3 low-index faces that aren't polar, each in its smallest cell, at chemical potentials midway between those of the film's equilibria with its two neighbouring solids. It's a magnet in rev-vdW-DF2, with up to 0.3 μB on an atom, and the learned potentials that proposed its structures take no spin. In rev-vdW-DF2's tests of this slab with Cl, CO and an adatom, a finer k-mesh than the energies' moved an energy of adsorption by up to 0.005 eV (0.2%), and more held layers by 0.08 eV (3.8%), where the percentages are of those energies' mean size. The moments lie in the slab's held underside, and the calculated crystal has none. They vary by a few μB a cell with the method and the k-mesh, at little cost in energy. r²SCAN+rVV10 would make the clean slab a stronger magnet, and 10 meV an atom lower than without spin, but that state isn't used.", "method": "Plane-wave PAW DFT in our DFT code. rev-vdW-DF2 made the structures and vibrations, from starts that learned potentials proposed, and r²SCAN+rVV10, optB88-vdW and RPBE are single points on those structures. optB88-vdW is close kin to rev-vdW-DF2, so their agreement shows little. RPBE has no dispersion, so it binds large fragments too weakly, to the slab and to each other. A star marks what is adsorbed. Energies are electronic, with no zero-point energy unless they say so. PET-MAD ran with D3 dispersion. The slab is Ti54Si36, with its lowest 48 atoms held, in a cell of 1.44 nm² by 25 Å, with a dipole correction. Its k-mesh is 2×2 shifted for structures and 3×3 shifted for energies, which are extrapolated from a Gaussian smearing of 0.2 eV. Each energy had a search for lower electronic states. rev-vdW-DF2's also tested for a magnet, and the other methods have spin only where it found one. Each layer is the lowest that was found with every copy whole and touching the slab, and with no atom of the slab over about 1.8 Å from its site. It has to repeat with the cell, so an order that doesn't fit is missed. Copies may not come within bonding distance, of about 1.25 single bonds, except by metal, Si or B atoms, or as bare P. Nothing here tests a layer against breaking up, or against a compound of the film.", "known_errors": ["Against 9 binding energies of H, O and small molecules on Ru, Rh and Ir, derived from measurements, the mean absolute error was 0.33 eV (29% of the mean size) in rev-vdW-DF2, 0.49 (43%) in r²SCAN+rVV10, 0.33 (29%) in optB88-vdW and 0.29 (25%) in RPBE. In rev-vdW-DF2, all of them were too strong. RPBE's error is mostly that of NH₃ and two alkanes, which it binds too weakly or not at all. In rev-vdW-DF2, 7 differences between them of over 0.2 eV (0.61 on average) were 25% off, and 100% had the right sign. So rev-vdW-DF2 missed our pass mark (0.2 eV and 25%, with differences under 50% off and 85% right in sign). Trends between faces are barely tested. No measured case had a halogen, a precursor or a large ligand, or was on Mo or a compound.", "Against the 7 densest layers seen in vacuum on Ru and Rh, the mean absolute error was 0.10 of a layer (17% of the mean size) in rev-vdW-DF2, 0.14 (23%) in r²SCAN+rVV10, 0.10 (17%) in optB88-vdW and 0.08 (14%) in RPBE. Ours end where one more molecule binds by under 30 kT, partly at assumed temperatures, and Cl's and Br's were 56% and 31% too dense in rev-vdW-DF2, though slow sticking may limit the measured ones. Against 2 measured falls of binding with coverage on Ru, the mean absolute error was 0.18 eV (41% of the mean size) in rev-vdW-DF2, 0.15 (34%) in r²SCAN+rVV10, 0.18 (40%) in optB88-vdW and 0.07 (16%) in RPBE. So rev-vdW-DF2 met our pass mark (20% in the layers, and 0.2 eV and 50% in the falls). No measured case was of a large ligand, or on Mo or a compound.", "For 42 random fragments and faces, a search twice as long from another seed differed by 0.010 eV a copy on average over 216 counts (4% of their mean change with coverage), and 0.24 at worst, where no atom of the slab had moved by over 0.8 Å. Where one had, it was 0.037 eV a copy on average over 69 counts (11% of their mean change with coverage), and 0.23 at worst.", "In 54 random cases with no spin in the narrower cells, VASP's r²SCAN+rVV10 gave the changes in a copy's mean energy with coverage within 0.011 eV of this program's on average (2.4% of their mean size), and 0.05 eV at worst."], "search": "At each count the learned potential PET-MAD began 80 to 96 relaxations, of ordered and random arrangements and of changes to the lowest. Another learned potential also ranked the lowest, with short anneals. DFT relaxed up to 4 of each count, and a lower one may exist.", "reaction": "CH4(g) + H2O(g) → CH3O* + 1.5 H2(g)", "how_to_read": "A further copy's energy is the mean for those added since the row before. Structures have z from the clean slab's highest atom, and leave out H. Distances between copies leave out H. Only the last listed copy vibrates, with everything else still, and it needn't be a typical one.", "clean_face_in_rev-vdW-DF2": {"sides_Å": [[12.89, 0.0], [-6.45, 11.17]], "repeats_of_its_smallest_cell": 3, "work_function_eV": 4.54, "highest_atoms_Å": "Ti 4.30 7.44 -1.13; Ti 4.30 0.00 -1.13; Ti -2.15 3.72 -1.13; Ti 2.15 3.72 -1.13; Ti -4.30 7.44 -1.14; Ti 8.60 0.00 -1.13; Ti 0.00 5.57 -0.20; Ti 6.45 9.29 -0.20; Ti 6.45 1.84 -0.20; Ti 4.82 4.66 -0.20; Ti -1.62 8.38 -0.20; Ti 11.27 0.94 -0.21; Ti 1.63 8.38 -0.20; Ti 1.63 0.94 -0.20; Ti 8.08 4.66 -0.20; Si 0.00 2.87 0.00; Si 6.45 6.60 0.00; Si 0.00 10.32 0.00; Si 2.49 6.01 0.00; Si -3.96 9.73 0.00; Si 8.94 2.28 0.00; Si 3.96 9.73 0.00; Si 3.96 2.28 0.00; Si -2.49 6.01 0.00"}, "layers": [{"copies": 1, "per_nm²": 0.7, "each_further_copy_eV": {"rev-vdW-DF2": -1.49, "r²SCAN+rVV10": -1.48, "optB88-vdW": -1.56, "RPBE": -0.55, "range": "1.01 eV, 80% of their mean size (0.08 eV without RPBE)", "signs": "agree"}, "in_rev-vdW-DF2": {"copies_by_their_bonds": {"O to 3 Ti": 1}, "bonds_to_the_slab_Å": {"O–Ti": "2.10"}, "mean_bader_charge_e": -0.71, "work_function_eV": 4.14, "moment_of_the_cell_μB": {"clean": 2.07, "with_it": 3.9}, "largest_move_of_a_slab_atom_Å": 0.17, "the_last_copy's_wavenumbers_cm-1": "106 113 137 271 340 341 969 1135 1135 1407 1435 1437 2903 2980 2981", "structure_Å": "C 6.45 11.17 2.36; O 6.45 11.17 0.92"}}, {"copies": 4, "per_nm²": 2.8, "each_further_copy_eV": {"rev-vdW-DF2": -1.03, "r²SCAN+rVV10": -1.01, "optB88-vdW": -1.13, "RPBE": -0.16, "range": "0.97 eV, 117% of their mean size (0.12 eV without RPBE)", "signs": "agree"}, "mean_of_all_copies_eV": {"rev-vdW-DF2": -1.14, "r²SCAN+rVV10": -1.13, "optB88-vdW": -1.23, "RPBE": -0.26}, "in_rev-vdW-DF2": {"copies_by_their_bonds": {"O to 3 Ti": 3, "O to 1 Ti": 1}, "bonds_to_the_slab_Å": {"O–Ti": "1.81 to 2.13"}, "to_the_nearest_other_copy_Å": "2.77 to 6.46", "work_function_eV": 3.38, "moment_of_the_cell_μB": {"clean": 2.07, "with_it": 1.21}, "largest_move_of_a_slab_atom_Å": 0.49, "the_last_copy_is_bonded": "O to 3 Ti", "the_last_copy's_wavenumbers_cm-1": "112 115 149 273 345 355 988 1136 1136 1402 1433 1433 2889 2963 2965", "structure_Å": "C 0.00 7.89 2.41; O 0.00 7.61 0.99; C 0.03 4.11 3.04; O 0.01 5.03 2.00; C 6.45 11.11 2.38; O 6.45 11.15 0.95; C 6.45 3.73 2.39; O 6.45 3.74 0.95"}}, {"copies": 5, "per_nm²": 3.5, "each_further_copy_eV": {"rev-vdW-DF2": -0.24, "r²SCAN+rVV10": -0.18, "optB88-vdW": -0.39, "RPBE": 0.49, "range": "0.88 eV, 271% of their mean size (0.21 eV without RPBE)", "signs": "differ, but only by RPBE's"}, "mean_of_all_copies_eV": {"rev-vdW-DF2": -0.96, "r²SCAN+rVV10": -0.94, "optB88-vdW": -1.07, "RPBE": -0.11}, "in_rev-vdW-DF2": {"copies_by_their_bonds": {"O to 3 Ti": 3, "O to 1 Ti": 2}, "bonds_to_the_slab_Å": {"O–Ti": "1.81 to 2.14"}, "to_the_nearest_other_copy_Å": "2.77 to 4.27", "work_function_eV": 3.36, "moment_of_the_cell_μB": {"clean": 2.07, "with_it": 1.23}, "largest_move_of_a_slab_atom_Å": 0.51, "the_last_copy_is_bonded": "O to 3 Ti", "the_last_copy's_wavenumbers_cm-1": "92 140 185 266 356 395 963 1128 1137 1402 1423 1433 2910 2985 2998", "structure_Å": "C 10.37 2.24 2.98; O 10.88 1.38 2.02; C 6.83 10.93 2.42; O 6.59 11.10 1.01; C 6.99 0.44 3.00; O 6.63 1.33 1.99; C 0.01 7.41 2.39; O 0.01 7.43 0.95; C 6.35 4.19 2.40; O 6.44 3.90 0.99"}}, {"copies": 6, "per_nm²": 4.2, "each_further_copy_eV": {"rev-vdW-DF2": -0.24, "r²SCAN+rVV10": -0.19, "optB88-vdW": -0.39, "RPBE": 0.53, "range": "0.92 eV, 273% of their mean size (0.20 eV without RPBE)", "signs": "differ, but only by RPBE's"}, "mean_of_all_copies_eV": {"rev-vdW-DF2": -0.84, "r²SCAN+rVV10": -0.81, "optB88-vdW": -0.95, "RPBE": 0.0}, "in_rev-vdW-DF2": {"copies_by_their_bonds": {"O to 1 Ti": 3, "O to 3 Ti": 3}, "bonds_to_the_slab_Å": {"O–Ti": "1.81 to 2.14"}, "to_the_nearest_other_copy_Å": "2.76 to 2.78", "mean_bader_charge_e": -0.63, "work_function_eV": 3.35, "moment_of_the_cell_μB": {"clean": 2.07, "with_it": 1.15}, "largest_move_of_a_slab_atom_Å": 0.5, "the_last_copy_is_bonded": "O to 1 Ti", "the_last_copy's_wavenumbers_cm-1": "81 104 126 191 212 430 1105 1129 1132 1413 1423 1430 2872 2928 2945", "structure_Å": "C 0.60 4.22 3.04; O 0.19 5.06 2.01; C 7.31 7.87 2.94; O 6.69 8.70 2.01; C 6.79 3.41 2.42; O 6.59 3.65 1.01; C -0.06 7.92 2.41; O 0.00 7.62 1.00; C 6.38 11.56 2.41; O 6.46 11.28 1.00; C 3.99 6.11 2.91; O 4.49 5.16 2.00"}}, {"copies": 8, "per_nm²": 5.6, "each_further_copy_eV": {"rev-vdW-DF2": -0.13, "r²SCAN+rVV10": -0.09, "optB88-vdW": -0.26, "RPBE": 0.67, "range": "0.93 eV, 323% of their mean size (0.17 eV without RPBE)", "signs": "differ, but only by RPBE's"}, "mean_of_all_copies_eV": {"rev-vdW-DF2": -0.66, "r²SCAN+rVV10": -0.63, "optB88-vdW": -0.78, "RPBE": 0.17}, "in_rev-vdW-DF2": {"copies_by_their_bonds": {"O to 1 Ti": 5, "C to 1 Ti; O to 3 Ti": 2, "O to 3 Ti": 1}, "bonds_to_the_slab_Å": {"C–Ti": "2.63 to 2.65", "O–Ti": "1.81 to 2.13"}, "to_the_nearest_other_copy_Å": "2.71 to 2.75", "mean_bader_charge_e": -0.6, "work_function_eV": 3.33, "moment_of_the_cell_μB": {"clean": 2.07, "with_it": 1.14}, "largest_move_of_a_slab_atom_Å": 0.5, "the_last_copy_is_bonded": "O to 1 Ti", "the_last_copy's_wavenumbers_cm-1": "54 91 116 191 209 422 1107 1130 1132 1415 1429 1435 2871 2926 2943", "structure_Å": "C 0.79 7.88 2.27; O 0.15 7.50 1.03; C 0.69 4.07 2.97; O 0.21 4.96 2.00; C 6.39 0.37 3.05; O 6.48 1.32 2.03; C 10.10 2.13 2.91; O 10.84 1.38 1.98; C 5.54 8.02 2.95; O 6.27 8.71 1.98; C 0.75 0.38 2.26; O 0.11 0.06 1.02; C 6.42 4.18 2.41; O 6.46 3.87 1.01; C -3.10 8.62 3.03; O -2.13 8.60 2.03"}}, {"copies": 10, "per_nm²": 6.9, "each_further_copy_eV": {"rev-vdW-DF2": 0.13, "r²SCAN+rVV10": 0.19, "optB88-vdW": -0.04, "RPBE": 1.06, "range": "1.10 eV, 310% of their mean size (0.23 eV without RPBE)", "signs": "differ"}, "mean_of_all_copies_eV": {"rev-vdW-DF2": -0.5, "r²SCAN+rVV10": -0.47, "optB88-vdW": -0.63, "RPBE": 0.35}, "in_rev-vdW-DF2": {"copies_by_their_bonds": {"O to 1 Ti": 7, "C to 1 Ti; O to 3 Ti": 2, "O to 3 Ti": 1}, "bonds_to_the_slab_Å": {"C–Ti": "2.63 to 2.64", "O–Ti": "1.80 to 2.10"}, "to_the_nearest_other_copy_Å": "2.69", "work_function_eV": 3.33, "moment_of_the_cell_μB": {"clean": 2.07, "with_it": 1.15}, "largest_move_of_a_slab_atom_Å": 0.5, "the_last_copy_is_bonded": "O to 1 Ti", "the_last_copy's_wavenumbers_cm-1": "101 124 140 172 249 417 1127 1131 1133 1418 1425 1427 2872 2935 2935", "structure_Å": "C 6.01 0.44 3.06; O 6.39 1.32 2.04; C -0.13 3.97 3.00; O -0.01 4.83 1.92; C 6.22 7.76 2.98; O 6.42 8.74 2.00; C 7.20 4.16 2.27; O 6.58 3.80 1.03; C -0.05 7.41 2.66; O -0.02 7.43 1.21; C -3.08 9.06 3.00; O -2.27 8.74 1.92; C 7.19 11.59 2.27; O 6.58 11.24 1.02; C 3.39 4.99 3.06; O 4.34 4.88 2.04; C 9.84 1.51 2.98; O 10.78 1.19 2.00; C 2.94 9.15 3.06; O 2.21 8.72 1.96"}}, {"copies": 12, "per_nm²": 8.3, "each_further_copy_eV": {"rev-vdW-DF2": 0.43, "r²SCAN+rVV10": 0.47, "optB88-vdW": 0.23, "RPBE": 1.5, "range": "1.27 eV, 193% of their mean size (0.24 eV without RPBE)", "signs": "agree"}, "mean_of_all_copies_eV": {"rev-vdW-DF2": -0.35, "r²SCAN+rVV10": -0.31, "optB88-vdW": -0.49, "RPBE": 0.54}, "in_rev-vdW-DF2": {"copies_by_their_bonds": {"O to 1 Ti": 9, "O to 3 Ti": 3}, "bonds_to_the_slab_Å": {"O–Ti": "1.81 to 2.10"}, "to_the_nearest_other_copy_Å": "2.69", "work_function_eV": 3.37, "moment_of_the_cell_μB": {"clean": 2.07, "with_it": 1.12}, "largest_move_of_a_slab_atom_Å": 0.49, "the_last_copy_is_bonded": "O to 1 Ti", "the_last_copy's_wavenumbers_cm-1": "85 124 155 203 242 415 1124 1128 1132 1415 1420 1438 2875 2955 2982", "structure_Å": "C 6.47 0.18 2.97; O 6.44 1.13 1.96; C -0.01 3.90 2.96; O 0.00 4.85 1.95; C 6.47 7.62 2.97; O 6.45 8.58 1.95; C 6.45 3.72 2.69; O 6.45 3.72 1.23; C 0.00 7.44 2.69; O 0.00 7.44 1.23; C -3.05 9.23 2.97; O -2.24 8.74 1.95; C 3.08 1.76 2.97; O 2.24 1.30 1.96; C 6.45 11.17 2.69; O 6.45 11.17 1.23; C 3.38 5.49 2.97; O 4.21 5.02 1.95; C 9.82 1.76 2.97; O 10.65 1.29 1.95; C 3.07 9.20 2.97; O 2.24 8.74 1.95; C 9.51 5.50 2.97; O 8.69 5.01 1.95"}}, {"copies": 13, "per_nm²": 9.0, "each_further_copy_eV": {"rev-vdW-DF2": 1.57, "r²SCAN+rVV10": 1.66, "optB88-vdW": 1.51, "RPBE": 3.38, "range": "1.87 eV, 92% of their mean size (0.15 eV without RPBE)", "signs": "agree"}, "mean_of_all_copies_eV": {"rev-vdW-DF2": -0.2, "r²SCAN+rVV10": -0.16, "optB88-vdW": -0.33, "RPBE": 0.76}, "in_rev-vdW-DF2": {"copies_by_their_bonds": {"O to 1 Ti": 8, "O to 3 Ti": 3, "O to 1 Si and 2 Ti": 2}, "bonds_to_the_slab_Å": {"O–Si": "1.84 to 1.85", "O–Ti": "1.81 to 2.22"}, "to_the_nearest_other_copy_Å": "2.60 to 2.72", "mean_bader_charge_e": -0.62, "work_function_eV": 3.06, "moment_of_the_cell_μB": {"clean": 2.07, "with_it": 1.12}, "largest_move_of_a_slab_atom_Å": 0.7, "the_last_copy_is_bonded": "O to 1 Ti", "the_last_copy's_wavenumbers_cm-1": "105 170 174 233 258 415 1124 1133 1136 1420 1426 1433 2868 2911 2968", "structure_Å": "C 6.34 0.44 3.37; O 6.25 1.10 2.15; C 6.57 7.88 3.12; O 6.57 8.66 1.98; C 10.41 2.92 1.97; O 10.24 2.42 0.62; C 2.82 1.99 2.88; O 2.10 1.30 1.92; C 9.23 0.07 2.03; O 9.84 -0.15 0.74; C 3.31 8.21 2.67; O 2.29 8.48 1.76; C -2.90 9.58 2.84; O -2.19 8.84 1.89; C 0.18 4.19 3.16; O 0.02 4.87 1.97; C 12.69 0.11 2.53; O 12.79 0.04 1.10; C -0.03 7.47 2.61; O -0.08 7.42 1.17; C 6.49 3.73 2.78; O 6.41 3.73 1.35; C 3.84 5.20 3.47; O 4.20 5.02 2.14; C 9.25 5.87 2.94; O 8.55 5.20 1.95"}}, {"copies": 14, "per_nm²": 9.7, "mean_of_all_copies_eV": {"rev-vdW-DF2": -0.06, "r²SCAN+rVV10": -0.03, "optB88-vdW": -0.19, "RPBE": 0.92}, "in_rev-vdW-DF2": {"copies_by_their_bonds": {"O to 1 Ti": 6, "O to 3 Ti": 3, "O to 1 Si and 1 Ti": 2, "O to 1 Si and 2 Ti": 2, "O to 1 Si": 1}, "bonds_to_the_slab_Å": {"O–Si": "1.68 to 1.79", "O–Ti": "1.83 to 2.31"}, "to_the_nearest_other_copy_Å": "2.54 to 2.81", "mean_bader_charge_e": -0.69, "work_function_eV": 2.82, "moment_of_the_cell_μB": {"clean": 2.07, "with_it": 0.96}, "largest_move_of_a_slab_atom_Å": 1.06, "the_last_copy_is_bonded": "O to 1 Si and 2 Ti", "the_last_copy's_wavenumbers_cm-1": "179 220 251 312 342 478 957 1129 1162 1400 1422 1450 2965 3056 3083", "structure_Å": "C 11.25 2.45 2.75; O 11.96 2.18 1.55; C 3.34 1.21 2.62; O 2.28 1.12 1.72; C -0.23 6.97 2.44; O -0.30 7.24 1.02; C 4.23 4.81 3.52; O 4.38 4.90 2.14; C 2.85 7.89 2.89; O 1.97 8.31 1.90; C -3.17 5.01 3.74; O -2.77 4.94 2.40; C -6.29 11.03 2.50; O -6.40 11.05 1.06; C -3.91 7.43 2.12; O -3.07 7.10 0.98; C 7.01 3.94 2.33; O 6.52 3.74 1.00; C -2.14 9.43 3.56; O -1.83 9.32 2.21; C 6.61 0.90 3.31; O 6.49 1.27 1.98; C 6.16 7.96 3.09; O 6.30 8.52 1.84; C 2.91 11.07 2.41; O 3.97 10.65 1.54; C 1.30 4.01 2.15; O 0.78 4.05 0.80"}}], "denser_layers": "The search stopped once further copies bound over 3.5 eV more weakly than a lone one on PET-MAD. The last rows may lie past any real saturation.", "whether_the_methods_agree_on_further_copies": {"margin_eV": 0.05, "on_each_member's_sign": {"agree": 4, "disagree": 3, "too_close_to_tell": 1}, "on_each_pair's_order": {"agree": 27, "disagree": 0, "too_close_to_tell": 1}}, "doubts": ["Some of these results are doubtful; see the notes after them."], "notes_on_the_results": {"doubts": ["The layer of 1 has no spin in r²SCAN+rVV10, which would make the slab a stronger magnet. Its energy includes rev-vdW-DF2's change with spin less the clean slab's, of -0.04 eV.", "The layer of 1 had the program's warning on its electronic state: unconfirmed state.", "The layer of 4 has no spin in r²SCAN+rVV10, which would make the slab a stronger magnet. Its energy includes rev-vdW-DF2's change with spin less the clean slab's, of 0.00 eV.", "The layer of 4 had the program's warning on its electronic state: unconfirmed state.", "The layer of 5 has no spin in r²SCAN+rVV10, which would make the slab a stronger magnet. Its energy includes rev-vdW-DF2's change with spin less the clean slab's, of 0.00 eV.", "The layer of 5 had the program's warning on its electronic state: unconfirmed state.", "The layer of 6 has no spin in r²SCAN+rVV10, which would make the slab a stronger magnet. Its energy includes rev-vdW-DF2's change with spin less the clean slab's, of 0.00 eV.", "The layer of 6 had the program's warning on its electronic state: unconfirmed state.", "The layer of 8 has no spin in r²SCAN+rVV10, which would make the slab a stronger magnet. Its energy includes rev-vdW-DF2's change with spin less the clean slab's, of -0.01 eV.", "The layer of 8 had the program's warning on its electronic state: unconfirmed state.", "The layer of 10 has no spin in r²SCAN+rVV10, which would make the slab a stronger magnet. Its energy includes rev-vdW-DF2's change with spin less the clean slab's, of -0.01 eV.", "The layer of 12 has no spin in r²SCAN+rVV10, which would make the slab a stronger magnet. Its energy includes rev-vdW-DF2's change with spin less the clean slab's, of -0.01 eV.", "The layer of 13 has no spin in r²SCAN+rVV10, which would make the slab a stronger magnet. Its energy includes rev-vdW-DF2's change with spin less the clean slab's, of -0.01 eV.", "The layer of 14 has no spin in r²SCAN+rVV10, which would make the slab a stronger magnet. Its energy includes rev-vdW-DF2's change with spin less the clean slab's, of -0.01 eV.", "The layer of 14 had the program's warning on its electronic state: unconfirmed state.", "With 14 in the cell, atoms of the slab move by up to 1.1 Å, which the listed structures don't show. So those energies include a lifting of atoms or a rebuilding of the face, which wasn't searched for itself. They can lie several eV a cell above the lowest, so no further copy's energy is listed between such a row and the next."]}, "run_times": ["a search for a fragment's layers with the learned potential PET-MAD (160 atoms): 7,451 s on 16 vCPUs (Intel Xeon).", "anneals by molecular dynamics, and relaxations with a learned potential, and not DFT, 9 runs (95 to 160 atoms): 115 to 164 s each on one shared H100.", "relaxations with a learned potential, and not DFT, 9 runs (95 to 160 atoms): 2 to 3 s each on one shared H100.", "rev-vdW-DF2 relaxation of a slab in our DFT code, 37 runs (90 to 160 atoms): 359 to 4,202 s each on 16 vCPUs (AMD EPYC, Intel Xeon).", "rev-vdW-DF2 single point on a slab in our DFT code, with a search for lower electronic states, 13 runs (90 to 160 atoms): 38 to 9,352 s each on 16 vCPUs (AMD EPYC, Intel Xeon).", "r²SCAN+rVV10 single point on a slab in our DFT code, with a search for lower electronic states, 10 runs (90 to 160 atoms): 218 to 616 s each on 16 vCPUs (AMD EPYC, Intel Xeon).", "optB88-vdW single point on a slab in our DFT code, with a search for lower electronic states, 2 runs (90 to 95 atoms): 621 to 889 s each on 16 vCPUs (AMD EPYC).", "RPBE single point on a slab in our DFT code, with a search for lower electronic states, 2 runs (90 to 95 atoms): 646 to 1,175 s each on 16 vCPUs (AMD EPYC).", "rev-vdW-DF2 force constants of an adsorbate by finite differences in our DFT code, 9 runs (95 to 160 atoms): 1,108 to 2,834 s each on 16 vCPUs (AMD EPYC, Intel Xeon).", "rev-vdW-DF2 single point on a slab in our DFT code, with a search for lower electronic states, 8 runs (110 to 160 atoms): 737 to 5,177 s each on 32 vCPUs (AMD EPYC, Intel Xeon).", "optB88-vdW single point on a slab in our DFT code, with a search for lower electronic states, 8 runs (110 to 160 atoms): 401 to 608 s each on 32 vCPUs (AMD EPYC, Intel Xeon).", "RPBE single point on a slab in our DFT code, with a search for lower electronic states, 8 runs (110 to 160 atoms): 532 to 1,745 s each on 32 vCPUs (AMD EPYC, Intel Xeon)."]}